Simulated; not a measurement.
{"formula": "CuBe2GaTe4", "space_group": "I-42m", "property": "piezoelectric response", "method": {"name": "r²SCAN+rVV10, from the Berry phases and stresses of strained cells, the Born charges and the vibrations at Γ, at 0 K, with the response to a field in r²SCAN", "program": "dft", "known_error": "In our tests of r²SCAN on three crystals like wurtzite, d₃₃ was 2 to 20% from the measured one, and a soft crystal's coefficients, or those whose electrons' and atoms' parts largely cancel, can be much further off."}, "notes": ["The coefficients are the independent ones of one domain, in Voigt's notation, with x along a and y in the plane of a and b. e is for a held strain, and d for a free crystal.", "The values leave out spin–orbit coupling.", "The remaining notes are on the crystal's structure and ground state.", "r²SCAN+rVV10 puts Cu's and Ag's filled d levels too high, so such a compound's gap is typically 0.6 to 1.1 eV too narrow, and can close.", "With spin–orbit coupling a gap in r²SCAN+rVV10 is usually too narrow, so it needn't be nearer the real one than the gap without."], "caution": "Some of these results are doubtful; see the notes after them.", "values": {"largest_longitudinal_e_C_per_m2": 0.17, "largest_longitudinal_d_pC_per_N": 1.9, "largest_shear_d_pC_per_N": 3.9, "size_of_hydrostatic_d_pC_per_N": 0.0, "largest_longitudinal_g_mV_m_per_N": 20.9, "largest_thickness_coupling_k2_percent": 0.3, "largest_shear_thickness_coupling_k2_percent": 0.7, "largest_clamped_film_e31f_C_per_m2": 0.17, "largest_harvesting_figure_GPa": 0.3, "e_C_per_m2": {"e14": -0.17, "e36": -0.1}, "d_pC_per_N": {"d14": -3.9, "d36": -2.2}, "elastic_constants_GPa": {"C11": 91.1, "C12": 43.7, "C13": 44.3, "C33": 91.7, "C44": 44.3, "C66": 43.8}}, "structure": {"cell": {"a": 5.818, "c": 11.63}, "sites": [["Cu", "2a", 0, 0, 0], ["Be", "4d", 0, 0.5, 0.25], ["Ga", "2b", 0, 0, 0.5], ["Te", "8i", 0.2443, 0.2443, 0.1332]], "relaxed_in": "r²SCAN+rVV10", "starting_structure": "a calculated one, made by putting other elements into a structure from the Materials Project or the Crystallography Open Database and relaxing it with the learned potential PET-OMat"}, "ground_state": {"method": "r²SCAN+rVV10", "program": "dft", "energy_above_hull_meV_per_atom": 18, "magnetic_order": "none"}, "notes_on_the_results": {"notes": ["The longitudinal e is largest in size along (x, y, z) = (0.58, 0.58, 0.58), at −0.17 C/m². Of that, −0.64 comes from the electrons with the atoms held, and +0.47 from the atoms' shifts.", "A plate's most nearly longitudinal thickness vibration has a coupling k² of up to 0.3%, with the plate's normal along (x, y, z) = (0.58, 0.58, 0.57). Along it, the static permittivity with the cell held is 10.2, and the stiffness against stretching is 119 GPa. A shear thickness vibration's k² is up to 0.7%, with the normal along the lattice's [110]. Its motion is along (x, y, z) = (0.00, 0.00, 1.00), with an e of 0.17 C/m² in size and a stiffness at zero field of 44.3 GPa. The static permittivity along that normal is 10.2.", "In a film that its substrate holds in the plane, the transverse coefficient e₃₁,f, which is the charge on its faces for a stretch in the plane, is up to 0.17 C/m² in size, with the film's normal along a. With that normal, e₃₁,f is −0.17 C/m² for a stretch along (x, y, z) = (0.00, 0.71, 0.71), against +0.17 for one across that. Of the −0.17, −0.56 comes from the electrons with the atoms held, and +0.39 from the atoms' shifts. The harvesting figure e₃₁,f²/ε is up to 0.3 GPa, with the normal along a, where the film's relative permittivity is 10.2.", "In size, the largest longitudinal d is 1.9 pC/N, along (x, y, z) = (0.58, 0.58, 0.58). The largest voltage coefficient g of a plate with electrodes on its faces, which is d over the free crystal's permittivity, both along its normal, is 20.9 mV m/N, along (x, y, z) = (0.58, 0.58, 0.57). The largest shear coefficient of any cut is 3.9 pC/N in size, with the field along a, and the shear in the plane normal to the field. The crystal isn't polar, so an equal pressure on all sides gives no polarisation.", "The electrons' and the atoms' parts largely cancel, so e and the figures that follow from it are rough."]}, "run_times": {"this_property": ["r²SCAN+rVV10 finite-difference Γ-point phonons with their ground state (8 atoms, 75 k-points): 27 s on 16 vCPUs (AMD EPYC).", "r²SCAN DFPT permittivity and Born charges with their ground state (8 atoms, 75 k-points, 7×7×7 k-mesh for the density and further k-points of its own for the field's response): 2.4 min on 4 vCPUs (AMD EPYC).", "r²SCAN+rVV10 single point with Berry-phase polarisation, 5 runs (8 atoms, 6×6×6 k-mesh): 87 s to 4.5 min each on 4 vCPUs, summing to 15 min.", "Together these used 78 vCPU-minutes."]}}